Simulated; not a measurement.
{"formula": "Zn2Sn3O8", "space_group": "C2/m", "property": "electronic permittivity and Born charges", "method": {"name": "HSE06 perturbation theory, with the ions held, on the structure from r²SCAN", "program": "dft", "known_error": "In our tests of HSE06 on 19 crystals without moments, the electronic permittivity was typically 2% from the measured one, and at worst 35% too low."}, "notes": ["The indices and the reflectance, at normal incidence, hold well below the gap and above the vibrations, and the polarisability is by Clausius and Mossotti's relation. A single permittivity is a mean over directions, and the single index and the reflectance follow from the mean electronic permittivity. The principal indices are listed lowest first, and the birefringence is their spread.", "Tensors have x along a and y in the plane of a and b, and a Born tensor is that of the atom at its site's listed position, with a row for each direction of the field. An element's sites are numbered in the structure's order.", "The structure's stability wasn't tested in HSE06.", "The values leave out spin–orbit coupling.", "The remaining notes are on the crystal's structure and ground state.", "The gap of an oxide of Zn, Cd, In or tetravalent Sn in r²SCAN is often half the real one."], "caution": "Some of these results are doubtful; see the notes after them.", "structure": {"cell": {"a": 9.862, "b": 6.132, "c": 5.394, "beta": 99.88}, "sites": [["Zn", "4i", 0.3022, 0, 0.9284], ["Sn", "2a", 0, 0, 0], ["Sn", "4h", 0, 0.2563, 0.5], ["O", "4i", 0.1047, 0, 0.3614], ["O", "4i", 0.393, 0, 0.6316], ["O", "8j", 0.124, 0.2289, 0.8607]], "relaxed_in": "r²SCAN", "starting_structure": "a calculated one from the Alexandria database"}, "values": {"electronic_permittivity": 3.71, "refractive_index": 1.93, "principal_refractive_indices": [1.839, 1.962, 1.973], "birefringence": 0.134, "reflectance_below_the_gap": 0.1, "electronic_polarisability_Å3_per_formula_unit": 18.2, "electronic_permittivity_tensor": [[3.39, 0, -0.07], [0, 3.89, 0], [-0.07, 0, 3.84]], "born_charges_e": [{"site": "Zn", "mean": 2.41, "tensor": [[2.63, 0, 0.03], [0, 2.47, 0], [0.1, 0, 2.13]]}, {"site": "Sn1", "mean": 3.77, "tensor": [[3.3, 0, -0.96], [0, 3.79, 0], [-0.49, 0, 4.21]]}, {"site": "Sn2", "mean": 3.87, "tensor": [[2.74, 0, 0.27], [0, 4.46, 0], [-0.09, 0, 4.4]]}, {"site": "O1", "mean": -1.98, "tensor": [[-1.4, 0, 0.09], [0, -2.17, 0], [0.23, 0, -2.37]]}, {"site": "O2", "mean": -1.99, "tensor": [[-1.8, 0, 0.57], [0, -2.27, 0], [0.56, 0, -1.89]]}, {"site": "O3", "mean": -2.1, "tensor": [[-1.9, -0.17, -0.24], [-0.22, -2.2, 0.08], [-0.28, 0.02, -2.19]]}]}, "ground_state": {"method": "r²SCAN", "program": "dft", "energy_above_hull_meV_per_atom": 107, "magnetic_order": "none"}, "notes_on_the_results": {"notes": ["Those differ slightly, which adds to the error of any difference between the runs, and can by itself fail a check.", "The field's first k-mesh was too coarse, so HSE06's response is from a finer one.", "The remaining notes are on the crystal's structure and ground state.", "Another structure of this formula, one from the Materials Project in space group P6_3mc, lies 23 meV per atom below the crystal."]}, "run_times": {"this_property": ["HSE06 single point (13 atoms, 30 k-points): 12 s on 16 vCPUs (Intel Xeon).", "HSE06 DFPT permittivity and Born charges with their ground state (13 atoms, 30 k-points): 9.9 min on 16 vCPUs (Intel Xeon).", "r²SCAN DFPT permittivity and Born charges with their ground state (13 atoms, 30 k-points): 61 s on 16 vCPUs (Intel Xeon).", "r²SCAN DFPT permittivity and Born charges with their ground state (13 atoms, 105 k-points, further k-points of its own for the field's response): 50 s on 16 vCPUs (AMD EPYC).", "HSE06 DFPT permittivity and Born charges with their ground state (13 atoms, 135 k-points, further k-points of its own for the field's response): 2.8 min on 32 vCPUs (Intel Xeon).", "Together these used 4.7 vCPU-hours."]}}